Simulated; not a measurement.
{"formula": "Ce2GeNbN5", "space_group": "Cmc2_1", "property": "relaxed structure and formation energy", "method": {"name": "r²SCAN", "program": "dft", "known_error": "On compounds other than oxides and halides in our tests, it missed measured formation enthalpies by 0.06 eV per atom and volumes by 1.6% on average. Its competing phases and elements may have used any of our builds. Put on one zero, their energies agreed within 0.13 meV per atom in nine of ten, but about one magnetic run in fifty ended in another state."}, "notes": ["A learned potential took the relaxation's first steps, and DFT finished it. No distortion of lower symmetry was looked for, except any that an order of spins or orbitals brings, so the crystal may be unstable against one.", "The hull is built from a list of measured and predicted phases of these elements, in the same method. Most of those were relaxed by a learned potential and then loosely by DFT, which in a few left the potential's cell as it was.", "In our tests the cohesive energies of 22 transition metals missed by 0.4 eV per atom on average, and a compound carries its elements' errors in proportion.", "The states at the Fermi level are averaged over about 0.1 eV.", "A label such as Ce1 counts that element's sites, in the structure's order.", "Our list of phases has no other structure of this formula, so none was compared.", "r²SCAN leaves the 4f electron of trivalent Ce at the Fermi level, which can make an insulator a metal. A partly filled 4f shell has several states in r²SCAN, and a calculation can end in one that is up to 0.1 eV per atom above the lowest.", "r²SCAN can give a metal moments that are too large, or that the real one lacks, and can choose the wrong order.", "The moment on Ce is the spin alone, without the orbital moment, which opposes the spin and is usually larger."], "caution": "Some of these results are doubtful; see the notes after them.", "values": {"formation_energy_eV_per_atom": -1.198, "energy_above_hull_meV_per_atom": 52, "cohesive_energy_eV_per_atom": 5.89, "band_gap_eV": 0.0, "states_at_fermi_level_per_eV_per_atom": 0.47, "unenhanced_sommerfeld_coefficient_mJ_per_K2_per_mol_of_atoms": 1.11, "density_g_per_cm3": 7.37, "volume_Å3_per_atom": 12.92, "magnetic_order": "antiferromagnetic", "kind_of_order_is_decided_in_this_method": false, "net_moment_μB_per_formula_unit": 0.0, "dimensions_of_bonding": 3, "is_polar": true, "nearest_neighbours_Å": {"Ge–N": 1.86, "Nb–N": 1.96, "Ce–N": 2.39}, "neighbours": {"Ce1": "8 N (7 at 2.39 to 2.70 and 1 at 3.09 Å), 5 Ce (2 at 3.21, 1 at 3.60 and 2 at 3.80 Å), 3 Nb (1 at 3.32 and 2 at 3.46 Å) and 4 Ge (2 at 3.48 and 2 at 3.51 Å) [1 more N at 3.48 Å]", "Ce2": "8 N at 2.42 to 2.92 Å, 3 Nb (1 at 3.13 and 2 at 3.44 Å), 5 Ce (2 at 3.21, 1 at 3.60 and 2 at 3.80 Å) and 2 Ge at 3.26 Å", "Ge": "4 N (1 at 1.86, 2 at 1.89 and 1 at 1.93 Å), 2 Ge at 3.21 Å and 2 Ce at 3.26 Å [GeN₄ tetrahedron, angles 98 to 117°]", "Nb": "6 N (1 at 1.96, 4 at 2.15 and 1 at 2.40 Å), 6 Ce at 3.13 to 3.46 Å and 2 Nb at 3.21 Å [NbN₆ octahedron, uneven bonds, angles 80 to 99°]", "N1": "2 Ge at 1.89 Å (117° apart), 1 Nb at 2.40 Å and 2 Ce at 2.68 and 3.09 Å", "N2 and N3": "2 Nb at 2.15 Å (96 to 97° apart) and 3 Ce at 2.39 to 2.54 Å", "N4": "1 Ge at 1.93 Å, 1 Nb at 1.96 Å (Ge–N–Nb 167°) and 4 Ce (2 at 2.70 and 2 at 2.92 Å)", "N5": "1 Ge at 1.86 Å and 4 Ce at 2.47 Å"}, "shortest_distances_of_other_pairs_Å": {"Ge–Nb": 3.49}, "lowest_mixture_of_other_formulas": [{"formula": "CeNbN3", "space_group": "Pnma", "share_of_atoms": 0.556, "formation_energy_eV_per_atom": -1.474, "structure_is_from": "our own calculations"}, {"formula": "Ce3N4", "space_group": "R-3m", "share_of_atoms": 0.259, "formation_energy_eV_per_atom": -1.582, "structure_is_by_analogy": true}, {"formula": "Ge3N4", "space_group": "P6_3/m", "share_of_atoms": 0.13, "formation_energy_eV_per_atom": -0.164, "structure_is_from": "the Materials Project"}, {"formula": "Ge", "share_of_atoms": 0.056}], "energy_above_that_mixture_meV_per_atom": 52}, "structure": {"cell": {"a": 3.214, "b": 13.874, "c": 10.427}, "sites": [["Ce", "4a", 0, 0.1214, 0], ["Ce", "4a", 0, 0.1345, 0.4415], ["Ge", "4a", 0, 0.4945, 0.243], ["Nb", "4a", 0, 0.2278, 0.7144], ["N", "4a", 0, 0.0569, 0.6771], ["N", "4a", 0, 0.2836, 0.0778], ["N", "4a", 0, 0.2943, 0.3489], ["N", "4a", 0, 0.3692, 0.7079], ["N", "4a", 0, 0.5004, 0.4211]], "relaxed_in": "r²SCAN", "before_relaxation": {"source": "a calculated one from the Alexandria database", "space_group": "Cmc2_1", "cell": {"a": 3.238, "b": 13.912, "c": 10.292}, "sites": [["Ce", "4a", 0, 0.123, 0], ["Ce", "4a", 0, 0.1352, 0.4342], ["Ge", "4a", 0, 0.494, 0.2411], ["Nb", "4a", 0, 0.224, 0.7111], ["N", "4a", 0, 0.0562, 0.6725], ["N", "4a", 0, 0.2869, 0.0704], ["N", "4a", 0, 0.298, 0.3487], ["N", "4a", 0, 0.3695, 0.7071], ["N", "4a", 0, 0.4999, 0.4241]]}}, "notes_on_the_results": {"notes": ["Through its 8 N, Ce1 shares faces with 3 Ce, edges with 3 Ce, 2 Ge and 3 Nb, and corners with 4 Ce, 2 Ge and 3 Nb. Through its 8 N, Ce2 shares faces with 3 Ce and 1 Nb, edges with 3 Ce, 2 Ge and 2 Nb, and corners with 4 Ce, 2 Ge and 2 Nb. Through its 4 N, Ge shares edges with 4 Ce, and corners with 4 Ce, 2 Ge (Ge–N–Ge 117°) and 3 Nb. Through its 6 N, Nb shares a face with 1 Ce, edges with 5 Ce and 2 Nb, and corners with 5 Ce and 3 Ge.", "The formation energy is relative to fcc Ce, diamond Ge, bcc Nb and N₂ molecules.", "The magnetic order is undecided, since the lowest states are too close to rank with confidence."]}, "run_times": {"relaxation_and_ground_state": ["The learned potential PET-MAD, first guess at the structure, which DFT may not use (18 atoms): 14 s on 4 vCPUs (Intel Xeon).", "r²SCAN single point, 2 runs (18 atoms): 29 s (180 k-points, light settings) and 51 s (81 k-points, spin-polarised) on 4 vCPUs (Intel Xeon).", "r²SCAN single point, 20 runs: from 11 s (18 atoms, 432 k-points) to 3.7 min (72 atoms, 40 k-points, spin-polarised, light settings) on 16 vCPUs, summing to 18 min.", "r²SCAN relaxation, 6 runs (18 atoms): from 16 s (180 k-points, 7 steps) to 3.0 min (432 k-points, spin-polarised, 7 steps) on 16 vCPUs, summing to 9.0 min.", "r²SCAN single point, 4 runs (spin-polarised): from 49 s (36 atoms, 80 k-points, light settings) to 1.9 min (18 atoms, 432 k-points) on 16 vCPUs, summing to 6.4 min.", "r²SCAN single point with band energies (18 atoms, 432 k-points, bands at 277 k-points, spin-polarised): 52 s on 16 vCPUs (AMD EPYC).", "Together these used 9.4 vCPU-hours."]}}